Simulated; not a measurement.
{"material": "YCu₂ on SiGe(110)", "family": "metallic compounds on silicon and germanium", "design": {"semiconductor": "SiGe", "face": "(110)", "contact": "YCu2"}, "name": "YCu₂ on SiGe(110)", "semiconductor": "SiGe", "semiconductor_face": "(110)", "contact": "YCu2", "contact_structure": "relaxed from COD 2310298", "contact_space_group": "Imma", "spin": "none, so any magnetic order is left out", "terminating_element": null, "segregated_element": null, "method": "Periodic cells of alternating semiconductor and contact, each with two interfaces and its own orientation of the contact, which takes the strain. The learned potential PET-MAD chose each cell's endings and arrangement. Our DFT code then relaxed all but the semiconductor's middle in r²SCAN (PAW, 480 eV). A barrier joins r²SCAN's Fermi level to the bulk's HSE06 band edges through the electrostatic potential in that middle, with spin–orbit coupling in the valence edge. It and the interface energy are means of the cell's two interfaces. The interface energy is against the bulk semiconductor and the strained contact, whose strain energy is the learned potential's, at the chemical potentials given, which are in the middle of any range that is left free, and against the pure element for any added atoms. That with no reservoir has each cell at the potentials that favour it least, of those that the two crystals allow. A relaxation has settled once its forces are under 0.12 eV/Å and the next step promises under 0.03 eV, or once they are under 0.35 eV/Å and two steps have gained under 0.03 eV.", "check_against_measurements": {"summary": "This method failed its comparison with measurements on such contacts. Against published barriers of 12 compound contacts on Si and Ge, half of them sputtered nitrides and most with one reading, it was 0.30 eV off (root mean square). The difference between two contacts was 0.36 eV off, which is worse than the 0.26 eV of predicting none, and had the right sign in only 7 of 18 pairs that differ by 0.2 eV or more. Three of the nitrides, including the worst miss, had an amorphous layer at the interface, which the calculation lacks, but it fails without them too. SiGe and interface energies are unchecked. So these values are this method's, and aren't known to be a real contact's.", "properties": {}}, "notes": ["every interface is clean and at 0 K; the search lets the outer 3 to 4 Å of each crystal mix, which for a reactive metal can take up most or all of the contact, as that may be only 11 Å thick", "the search is short and can miss the lowest arrangement, and the barriers have no image lowering or band bending", "the k-mesh is shifted to leave out the zone's centre, so states at a band's very edge aren't sampled; a negative barrier means that the Fermi level lies in the band, and its size is rough", "VASP supplied the band edges' small steps from the k-mesh to the true extrema, and the spin–orbit shift", "SiGe is an ordered crystal, which stands for the alloy with equal parts"], "caution": "Some of these results are doubtful; see the notes after them.", "electron_barrier_eV": 0.54, "hole_barrier_eV": 0.49, "hse06_band_gap_eV": 1.03, "interface_energy_J_per_m2": -0.44, "interface_energy_with_no_reservoir_J_per_m2": -0.18, "values_are": "means over the cells", "cells_without_a_result": 0, "barrier_standard_error_eV": 0.07, "barrier_standard_error_is": "from the 0.14 eV by which such a contact's cells usually scatter", "chemical_potentials_against_the_elements_eV": {"Si": 0.01, "Ge": 0.01, "Y": -0.39, "Cu": -0.19}, "cells": [{"contact_face": "(011)", "contact_strains_percent": [5.6, -3.2], "area_angstrom2": 87.0, "formula": "Cu40Ge54Si51Y26", "electron_barrier_eV": 0.5, "hole_barrier_eV": 0.54, "interface_energy_J_per_m2": -0.64, "k_mesh": [6, 2, 1], "largest_force_eV_per_angstrom": 0.104, "relaxation_settled": true, "thickest_mixed_layer_angstrom": 5.2, "contact_atoms": 66, "contact_atoms_over_3.6_angstrom_from_the_semiconductors": 17, "structure_from_the_learned_potential": {"lattice_angstrom": [[0.0, 5.545, 0.0], [-15.682, 0.0, 0.0], [-2.25, 0.119, 38.703]], "species": ["Cu", "Cu", "Si", "Cu", "Cu", "Ge", "Cu", "Cu", "Ge", "Y", "Y", "Y", "Y", "Si", "Cu", "Cu", "Cu", "Ge", "Cu", "Ge", "Y", "Y", "Si", "Cu", "Ge", "Si", "Y", "Cu", "Y", "Y", "Ge", "Ge", "Si", "Si", "Ge", "Si", "Si", "Ge", "Si", "Si", "Si", "Si", "Ge", "Ge", "Ge", "Ge", "Si", "Si", "Si", "Si", "Ge", "Ge", "Ge", "Ge", "Si", "Si", "Si", "Si", "Ge", "Ge", "Ge", "Ge", "Si", "Si", "Si", "Si", "Ge", "Ge", "Ge", "Ge", "Si", "Si", "Si", "Si", "Ge", "Ge", "Ge", "Ge", "Si", "Si", "Si", "Si", "Ge", "Ge", "Ge", "Ge", "Si", "Si", "Si", "Si", "Ge", "Ge", "Ge", "Ge", "Si", "Si", "Si", "Si", "Ge", "Ge", "Ge", "Ge", "Ge", "Ge", "Si", "Ge", "Ge", "Si", "Si", "Si", "Si", "Si", "Ge", "Si", "Ge", "Ge", "Y", "Y", "Si", "Ge", "Ge", "Si", "Y", "Cu", "Cu", "Cu", "Cu", "Y", "Y", "Ge", "Si", "Ge", "Ge", "Ge", "Si", "Y", "Y", "Cu", "Cu", "Y", "Y", "Cu", "Cu", "Cu", "Cu", "Cu", "Cu", "Cu", "Cu", "Cu", "Cu", "Cu", "Cu", "Cu", "Cu", "Y", "Y", "Y", "Y", "Y", "Y", "Y", "Y", "Cu", "Cu", "Cu", "Cu", "Cu", "Cu", "Cu", "Cu"], "cartesian_positions_angstrom": [[-11.907, 4.639, -16.542], [-8.127, 2.987, -16.228], [-4.856, 5.132, -16.243], [-0.231, 0.739, -16.271], [-14.276, 4.461, -16.029], [-2.762, 0.884, -15.797], [-4.168, 2.881, -15.734], [-6.229, 1.417, -15.573], [-10.483, 2.946, -15.565], [-13.1, 1.743, -15.804], [-1.22, 3.494, -15.458], [-9.5, 0.25, -15.219], [-6.48, 4.201, -14.169], [-12.529, 4.686, -14.193], [-3.49, 4.597, -14.013], [-14.802, 0.134, -13.883], [-14.408, 3.221, -13.851], [-1.454, 0.769, -13.647], [-9.173, 3.125, -13.554], [-7.345, 1.486, -13.492], [-4.222, 1.629, -12.866], [-11.686, 1.63, -12.517], [-10.844, 4.368, -12.269], [-8.827, 5.46, -12.299], [-14.899, 1.735, -12.104], [-4.564, 4.314, -11.875], [-1.525, 3.879, -11.828], [-6.498, 0.081, -11.657], [-13.7, 4.308, -11.369], [-7.686, 2.956, -11.025], [-2.005, 1.481, -10.042], [-9.886, 1.533, -9.906], [-11.595, 5.473, -9.883], [-3.845, 5.436, -9.853], [-13.612, 1.438, -9.846], [-7.91, 0.091, -9.814], [-0.047, 0.047, -9.841], [-5.67, 1.403, -9.767], [-1.965, 2.684, -7.912], [-5.858, 2.808, -7.849], [-13.729, 2.797, -7.856], [-9.816, 2.769, -7.844], [-7.858, 4.176, -7.863], [-0.043, 4.167, -7.87], [-11.752, 4.174, -7.834], [-3.863, 4.131, -7.828], [-11.765, 0.021, -5.878], [-7.832, 0.004, -5.891], [-3.908, 0.003, -5.89], [-0.004, -0.02, -5.884], [-13.733, 1.388, -5.891], [-9.793, 1.388, -5.88], [-5.874, 1.393, -5.891], [-1.948, 1.383, -5.888], [-9.802, 2.772, -3.921], [-5.881, 2.772, -3.921], [-1.96, 2.772, -3.921], [-13.722, 2.772, -3.921], [-11.762, 4.158, -3.921], [-7.841, 4.158, -3.921], [-3.921, 4.158, -3.921], [0.0, 4.158, -3.921], [-7.841, 0.0, -1.96], [-3.921, 0.0, -1.96], [0.0, 0.0, -1.96], [-11.762, 0.0, -1.96], [-9.802, 1.386, -1.96], [-5.881, 1.386, -1.96], [-1.96, 1.386, -1.96], [-13.722, 1.386, -1.96], [-5.881, 2.772, 0.0], [-1.96, 2.772, 0.0], [-13.722, 2.772, 0.0], [-9.802, 2.772, 0.0], [-7.841, 4.158, 0.0], [-3.921, 4.158, 0.0], [0.0, 4.158, 0.0], [-11.762, 4.158, 0.0], [-3.921, 0.0, 1.96], [0.0, 0.0, 1.96], [-11.762, 0.0, 1.96], [-7.841, 0.0, 1.96], [-5.881, 1.386, 1.96], [-1.96, 1.386, 1.96], [-13.722, 1.386, 1.96], [-9.802, 1.386, 1.96], [-1.96, 2.772, 3.921], [-13.722, 2.772, 3.921], [-9.802, 2.772, 3.921], [-5.881, 2.772, 3.921], [-3.921, 4.158, 3.921], [0.0, 4.158, 3.921], [-11.762, 4.158, 3.921], [-7.841, 4.158, 3.921], [0.034, 0.012, 5.849], [-11.797, 0.019, 5.903], [-7.858, 0.004, 5.858], [-3.927, -0.025, 5.92], [-1.932, 1.353, 5.886], [-13.72, 1.431, 5.884], [-9.813, 1.418, 5.939], [-5.894, 1.377, 5.867], [-15.583, 4.289, 7.857], [-3.892, 4.027, 7.828], [-9.834, 2.931, 7.871], [-11.842, 4.239, 7.919], [-7.801, 4.285, 7.886], [-6.055, 2.585, 7.94], [-1.846, 2.767, 7.834], [-14.831, 0.961, 9.405], [-13.823, 2.68, 7.955], [-6.969, 0.636, 9.302], [-3.209, 5.103, 9.977], [-11.355, 5.419, 10.042], [-1.495, 1.512, 9.922], [-10.402, 2.187, 10.063], [-4.372, 2.283, 10.371], [-0.447, 4.21, 10.845], [-5.544, 5.082, 10.773], [-13.29, 3.16, 11.387], [-7.989, 1.936, 11.105], [-13.42, 5.565, 11.188], [-8.956, 4.628, 11.609], [-14.913, 1.525, 12.115], [-6.228, 3.477, 12.368], [-2.052, 1.962, 12.309], [-6.198, 0.922, 12.59], [-11.335, 1.498, 12.725], [-3.583, 4.742, 13.014], [-11.833, 4.227, 13.278], [-4.268, 2.026, 13.299], [-0.798, 5.595, 13.357], [-8.582, 1.334, 13.748], [-0.231, 3.071, 13.69], [-7.097, 4.952, 14.104], [-13.968, -0.016, 14.895], [-9.813, 4.126, 15.262], [-5.031, 0.115, 15.319], [-12.652, 2.866, 15.261], [-6.254, 2.591, 15.351], [-2.3, 1.554, 15.347], [-1.081, 4.448, 15.596], [-8.924, 1.594, 16.189], [-11.255, 1.064, 16.042], [-15.024, 2.703, 15.988], [-3.421, 4.066, 16.14], [-7.286, 5.368, 16.405], [-8.055, 3.393, 17.597], [-12.055, 4.492, 17.176], [-0.176, 0.597, 17.164], [-4.304, 1.854, 17.316], [-6.65, 1.54, 18.176], [-10.409, 2.858, 18.111], [-14.381, 4.326, 17.905], [-2.527, 0.267, 18.048], [-9.509, 0.158, 18.456], [-13.169, 1.649, 18.055], [-1.412, 3.126, 18.174], [-5.257, 4.548, 18.208], [-8.14, 2.91, 20.544], [-12.119, 4.186, 20.283], [-0.347, 0.229, 20.062], [-4.275, 1.74, 20.185], [-10.886, 1.557, 20.502], [-14.884, 3.082, 20.18], [-3.05, 4.601, 20.286], [-7.164, 0.194, 20.139], [-9.402, -0.153, 21.508], [-13.253, 1.354, 21.057], [-1.571, 2.826, 21.063], [-5.301, 4.491, 21.167]]}, "structure_relaxed_in_r2scan": {"lattice_angstrom": [[0.0, 5.545, 0.0], [-15.682, 0.0, 0.0], [-2.293, 0.122, 38.706]], "species": ["Cu", "Cu", "Si", "Cu", "Cu", "Ge", "Cu", "Cu", "Ge", "Y", "Y", "Y", "Y", "Si", "Cu", "Cu", "Cu", "Ge", "Cu", "Ge", "Y", "Y", "Si", "Cu", "Ge", "Si", "Y", "Cu", "Y", "Y", "Ge", "Ge", "Si", "Si", "Ge", "Si", "Si", "Ge", "Si", "Si", "Si", "Si", "Ge", "Ge", "Ge", "Ge", "Si", "Si", "Si", "Si", "Ge", "Ge", "Ge", "Ge", "Si", "Si", "Si", "Si", "Ge", "Ge", "Ge", "Ge", "Si", "Si", "Si", "Si", "Ge", "Ge", "Ge", "Ge", "Si", "Si", "Si", "Si", "Ge", "Ge", "Ge", "Ge", "Si", "Si", "Si", "Si", "Ge", "Ge", "Ge", "Ge", "Si", "Si", "Si", "Si", "Ge", "Ge", "Ge", "Ge", "Si", "Si", "Si", "Si", "Ge", "Ge", "Ge", "Ge", "Ge", "Ge", "Si", "Ge", "Ge", "Si", "Si", "Si", "Si", "Si", "Ge", "Si", "Ge", "Ge", "Y", "Y", "Si", "Ge", "Ge", "Si", "Y", "Cu", "Cu", "Cu", "Cu", "Y", "Y", "Ge", "Si", "Ge", "Ge", "Ge", "Si", "Y", "Y", "Cu", "Cu", "Y", "Y", "Cu", "Cu", "Cu", "Cu", "Cu", "Cu", "Cu", "Cu", "Cu", "Cu", "Cu", "Cu", "Cu", "Cu", "Y", "Y", "Y", "Y", "Y", "Y", "Y", "Y", "Cu", "Cu", "Cu", "Cu", "Cu", "Cu", "Cu", "Cu"], "cartesian_positions_angstrom": [[-11.894, 4.634, -16.528], [-8.116, 2.944, -16.206], [-4.783, 5.133, -16.203], [-0.224, 0.718, -16.317], [-14.257, 4.474, -15.984], [-2.766, 0.918, -15.842], [-4.122, 2.91, -15.729], [-6.176, 1.408, -15.55], [-10.481, 2.953, -15.542], [-13.098, 1.712, -15.785], [-1.177, 3.453, -15.392], [-9.482, 0.25, -15.196], [-6.436, 4.196, -14.157], [-12.486, 4.713, -14.188], [-3.474, 4.567, -13.979], [-14.82, 0.135, -13.863], [-14.32, 3.254, -13.858], [-1.47, 0.675, -13.683], [-9.112, 3.138, -13.575], [-7.319, 1.474, -13.481], [-4.2, 1.629, -12.935], [-11.714, 1.628, -12.5], [-10.811, 4.365, -12.285], [-8.812, 5.464, -12.289], [-14.937, 1.795, -12.147], [-4.586, 4.296, -11.848], [-1.568, 3.918, -11.759], [-6.47, 0.114, -11.618], [-13.689, 4.318, -11.377], [-7.641, 2.979, -11.028], [-1.988, 1.469, -10.05], [-9.876, 1.576, -9.883], [-11.603, 5.532, -9.871], [-3.885, 5.437, -9.834], [-13.666, 1.442, -9.845], [-7.946, 0.11, -9.815], [-0.042, 0.02, -9.795], [-5.682, 1.422, -9.75], [-1.972, 2.668, -7.9], [-5.879, 2.802, -7.826], [-13.739, 2.798, -7.848], [-9.835, 2.788, -7.828], [-7.87, 4.188, -7.872], [-0.053, 4.155, -7.85], [-11.772, 4.183, -7.854], [-3.88, 4.115, -7.829], [-11.774, 0.021, -5.886], [-7.843, 0.006, -5.885], [-3.911, -0.004, -5.891], [-0.008, -0.026, -5.874], [-13.739, 1.388, -5.89], [-9.805, 1.392, -5.878], [-5.883, 1.387, -5.881], [-1.953, 1.372, -5.881], [-9.802, 2.772, -3.921], [-5.881, 2.772, -3.921], [-1.96, 2.772, -3.921], [-13.722, 2.772, -3.921], [-11.762, 4.158, -3.921], [-7.841, 4.158, -3.921], [-3.921, 4.158, -3.921], [0.0, 4.158, -3.921], [-7.841, 0.0, -1.96], [-3.921, 0.0, -1.96], [0.0, 0.0, -1.96], [-11.762, 0.0, -1.96], [-9.802, 1.386, -1.96], [-5.881, 1.386, -1.96], [-1.96, 1.386, -1.96], [-13.722, 1.386, -1.96], [-5.881, 2.772, 0.0], [-1.96, 2.772, 0.0], [-13.722, 2.772, 0.0], [-9.802, 2.772, 0.0], [-7.841, 4.158, 0.0], [-3.921, 4.158, 0.0], [0.0, 4.158, 0.0], [-11.762, 4.158, 0.0], [-3.921, 0.0, 1.96], [0.0, 0.0, 1.96], [-11.762, 0.0, 1.96], [-7.841, 0.0, 1.96], [-5.881, 1.386, 1.96], [-1.96, 1.386, 1.96], [-13.722, 1.386, 1.96], [-9.802, 1.386, 1.96], [-1.96, 2.772, 3.921], [-13.722, 2.772, 3.921], [-9.802, 2.772, 3.921], [-5.881, 2.772, 3.921], [-3.921, 4.158, 3.921], [0.0, 4.158, 3.921], [-11.762, 4.158, 3.921], [-7.841, 4.158, 3.921], [0.06, 0.007, 5.855], [-11.788, 0.031, 5.888], [-7.851, 0.01, 5.846], [-3.918, -0.017, 5.908], [-1.907, 1.355, 5.888], [-13.705, 1.445, 5.892], [-9.8, 1.431, 5.944], [-5.888, 1.376, 5.851], [-15.578, 4.316, 7.893], [-3.882, 4.026, 7.816], [-9.838, 2.946, 7.881], [-11.828, 4.278, 7.918], [-7.789, 4.3, 7.881], [-6.029, 2.615, 7.894], [-1.848, 2.769, 7.827], [-14.844, 0.988, 9.436], [-13.814, 2.692, 7.98], [-6.909, 0.632, 9.32], [-3.167, 5.044, 9.968], [-11.269, 5.41, 10.029], [-1.555, 1.511, 9.923], [-10.39, 2.258, 10.081], [-4.439, 2.229, 10.367], [-0.44, 4.193, 10.865], [-5.482, 5.046, 10.801], [-13.277, 3.096, 11.187], [-7.909, 1.903, 11.092], [-13.401, 5.527, 11.177], [-9.009, 4.525, 11.682], [-14.765, 1.534, 12.204], [-6.226, 3.44, 12.4], [-2.149, 1.921, 12.309], [-6.191, 0.814, 12.619], [-11.362, 1.44, 12.661], [-3.506, 4.704, 13.013], [-11.814, 4.166, 13.207], [-4.334, 2.007, 13.305], [-0.724, 5.673, 13.352], [-8.612, 1.294, 13.726], [-0.36, 3.058, 13.62], [-7.188, 4.885, 14.102], [-13.932, -0.064, 14.851], [-9.862, 4.164, 15.26], [-5.083, 0.105, 15.224], [-12.69, 2.814, 15.19], [-6.288, 2.582, 15.379], [-2.32, 1.582, 15.35], [-1.097, 4.465, 15.51], [-8.966, 1.621, 16.154], [-11.287, 1.087, 16.092], [-15.049, 2.691, 15.955], [-3.412, 4.14, 16.138], [-7.305, 5.378, 16.404], [-8.093, 3.376, 17.606], [-12.091, 4.475, 17.165], [-0.213, 0.554, 17.154], [-4.312, 1.842, 17.319], [-6.627, 1.56, 18.206], [-10.449, 2.869, 18.107], [-14.39, 4.321, 17.881], [-2.53, 0.282, 18.075], [-9.486, 0.196, 18.443], [-13.219, 1.641, 18.043], [-1.396, 3.159, 18.141], [-5.262, 4.563, 18.201], [-8.136, 2.925, 20.563], [-12.11, 4.183, 20.295], [-0.349, 0.221, 20.08], [-4.23, 1.795, 20.178], [-10.922, 1.524, 20.514], [-14.894, 3.073, 20.165], [-3.064, 4.611, 20.328], [-7.182, 0.199, 20.174], [-9.392, -0.145, 21.536], [-13.28, 1.366, 21.063], [-1.567, 2.856, 21.08], [-5.313, 4.504, 21.178]]}}, {"contact_face": "(101)", "contact_strains_percent": [5.1, -4.3], "area_angstrom2": 87.0, "formula": "Cu37Ge51Si50Y27", "electron_barrier_eV": 0.55, "hole_barrier_eV": 0.48, "interface_energy_J_per_m2": -0.46, "depth_of_the_deepest_atom_whose_bonding_differs_from_the_bulks_angstrom": 3.8, "k_mesh": [4, 2, 1], "largest_force_eV_per_angstrom": 0.083, "relaxation_settled": true, "thickest_mixed_layer_angstrom": 4.2, "contact_atoms": 64, "contact_atoms_over_3.6_angstrom_from_the_semiconductors": 29, "structure_from_the_learned_potential": {"lattice_angstrom": [[3.921, 5.545, 0.0], [-11.762, 5.545, 0.0], [-1.852, 0.01, 37.841]], "species": ["Cu", "Cu", "Cu", "Cu", "Cu", "Cu", "Cu", "Cu", "Si", "Cu", "Cu", "Cu", "Si", "Cu", "Y", "Y", "Y", "Y", "Ge", "Ge", "Ge", "Y", "Si", "Y", "Ge", "Si", "Y", "Y", "Ge", "Si", "Ge", "Si", "Ge", "Ge", "Si", "Si", "Si", "Si", "Si", "Ge", "Ge", "Ge", "Si", "Ge", "Si", "Si", "Si", "Si", "Ge", "Ge", "Ge", "Ge", "Si", "Si", "Si", "Si", "Ge", "Ge", "Ge", "Ge", "Si", "Si", "Si", "Si", "Ge", "Ge", "Ge", "Ge", "Si", "Si", "Si", "Si", "Ge", "Ge", "Ge", "Ge", "Si", "Si", "Si", "Si", "Ge", "Ge", "Ge", "Ge", "Si", "Si", "Si", "Si", "Ge", "Ge", "Ge", "Ge", "Si", "Si", "Si", "Si", "Ge", "Ge", "Ge", "Ge", "Ge", "Ge", "Ge", "Ge", "Si", "Si", "Si", "Si", "Si", "Si", "Si", "Si", "Ge", "Ge", "Ge", "Ge", "Y", "Cu", "Ge", "Si", "Ge", "Si", "Ge", "Y", "Y", "Y", "Y", "Y", "Y", "Cu", "Cu", "Cu", "Cu", "Cu", "Cu", "Cu", "Cu", "Cu", "Cu", "Cu", "Cu", "Y", "Y", "Y", "Y", "Y", "Y", "Cu", "Cu", "Cu", "Cu", "Cu", "Cu", "Cu", "Cu", "Cu", "Cu", "Cu", "Cu", "Y", "Y", "Y", "Y", "Y", "Y"], "cartesian_positions_angstrom": [[-2.53, 1.956, -16.215], [-10.556, 5.53, -16.228], [-3.748, 7.283, -16.136], [-5.084, 5.247, -16.192], [-0.029, 5.428, -16.076], [-9.088, 7.59, -16.145], [-5.227, 8.896, -15.238], [-6.664, 6.798, -15.225], [-1.28, 3.603, -14.933], [-0.408, 1.285, -14.739], [-1.973, 6.204, -14.681], [1.073, 3.521, -14.769], [-8.688, 5.63, -14.832], [-3.515, 4.194, -14.471], [-6.374, 3.745, -14.295], [-7.808, 9.352, -14.305], [0.798, 6.824, -13.561], [-4.542, 6.683, -13.104], [-7.337, 6.368, -12.849], [-5.152, 9.576, -12.785], [-1.764, 7.258, -12.248], [-10.099, 6.833, -12.583], [-4.245, 3.789, -12.183], [-1.331, 4.023, -11.996], [1.527, 4.113, -12.389], [3.137, 5.787, -12.251], [-7.462, 8.801, -11.004], [-6.94, 4.08, -10.796], [-2.035, 1.732, -9.973], [-3.862, 5.1, -10.058], [-5.534, 6.856, -10.114], [0.203, 5.464, -9.908], [-1.914, 6.628, -9.826], [-9.65, 7.196, -9.726], [0.0, 0.425, -9.893], [-7.602, 6.217, -8.865], [-1.948, 2.796, -7.828], [-6.079, 8.031, -7.992], [-2.02, 8.216, -7.903], [-0.02, 4.259, -7.824], [-3.968, 4.05, -7.859], [-7.823, 9.792, -7.968], [1.936, 2.928, -7.759], [-7.948, 4.019, -7.816], [-7.842, 5.507, -5.907], [-3.952, 5.513, -5.924], [0.058, 0.009, -5.928], [0.008, 5.583, -5.856], [-5.895, 6.902, -5.855], [-1.987, 6.906, -5.884], [-9.764, 6.962, -5.88], [-1.925, 1.391, -5.887], [-5.881, 8.317, -3.921], [-5.881, 2.772, -3.921], [1.96, 2.772, -3.921], [-1.96, 2.772, -3.921], [-7.841, 4.158, -3.921], [-3.921, 4.158, -3.921], [-7.841, 9.703, -3.921], [0.0, 4.158, -3.921], [-7.841, 5.545, -1.96], [-3.921, 5.545, -1.96], [0.0, 0.0, -1.96], [0.0, 5.545, -1.96], [-5.881, 6.931, -1.96], [-1.96, 6.931, -1.96], [-9.802, 6.931, -1.96], [-1.96, 1.386, -1.96], [-5.881, 8.317, 0.0], [-5.881, 2.772, 0.0], [1.96, 2.772, 0.0], [-1.96, 2.772, 0.0], [-7.841, 4.158, 0.0], [-3.921, 4.158, 0.0], [-7.841, 9.703, 0.0], [0.0, 4.158, 0.0], [-7.841, 5.545, 1.96], [-3.921, 5.545, 1.96], [0.0, 0.0, 1.96], [0.0, 5.545, 1.96], [-5.881, 6.931, 1.96], [-1.96, 6.931, 1.96], [-9.802, 6.931, 1.96], [-1.96, 1.386, 1.96], [-5.881, 8.317, 3.921], [-5.881, 2.772, 3.921], [1.96, 2.772, 3.921], [-1.96, 2.772, 3.921], [-7.841, 4.158, 3.921], [-3.921, 4.158, 3.921], [-7.841, 9.703, 3.921], [0.0, 4.158, 3.921], [-7.831, 5.565, 5.87], [-3.905, 5.56, 5.879], [-0.036, -0.011, 5.886], [-0.006, 5.545, 5.877], [-5.86, 6.942, 5.891], [-1.948, 6.948, 5.906], [-9.822, 6.899, 5.863], [-1.984, 1.396, 5.904], [-7.856, 9.601, 7.788], [-3.934, 4.177, 7.833], [0.0, 4.149, 7.835], [-7.812, 4.226, 7.844], [-5.831, 8.361, 7.833], [-9.843, 8.259, 7.828], [-1.982, 8.324, 7.894], [-1.964, 2.755, 7.917], [-0.09, 5.497, 9.81], [-7.826, 10.871, 9.793], [-4.01, 5.575, 9.855], [-7.791, 5.626, 9.824], [-9.865, 6.859, 9.796], [-5.867, 7.082, 9.853], [-2.121, 6.922, 9.885], [-1.776, 1.281, 9.91], [-3.925, 2.863, 10.582], [-0.695, 3.439, 10.809], [-7.378, 4.287, 11.732], [1.413, 2.657, 11.766], [3.028, 4.483, 11.892], [-5.16, 8.112, 11.974], [-2.389, 4.639, 12.122], [0.343, 5.249, 12.823], [-10.061, 5.268, 12.696], [-4.999, 5.273, 13.052], [-2.443, 7.518, 13.17], [-1.192, 2.031, 13.221], [-7.681, 7.704, 13.393], [-3.795, 2.636, 14.09], [1.395, 2.529, 14.209], [-7.589, 4.703, 14.29], [-5.056, 8.041, 14.392], [2.995, 4.828, 14.318], [-2.292, 4.758, 14.477], [1.247, 6.244, 15.408], [-9.22, 6.189, 15.4], [-0.202, 3.969, 15.458], [-6.667, 9.598, 15.43], [-5.47, 3.929, 15.504], [-3.979, 6.145, 15.572], [-1.34, 6.64, 16.538], [-6.606, 6.617, 16.645], [-0.059, 1.102, 16.559], [-4.151, 9.046, 16.928], [2.344, 3.54, 16.779], [-2.858, 3.499, 16.934], [-3.954, 6.176, 18.018], [-9.222, 6.189, 17.884], [1.216, 6.149, 17.916], [-6.816, 9.52, 17.898], [-0.241, 3.984, 17.964], [-5.476, 3.968, 17.981], [-0.428, 7.586, 19.142], [-5.616, 7.587, 19.212], [0.831, 2.035, 19.167], [-7.089, 5.406, 19.214], [3.289, 5.423, 19.143], [-1.878, 5.405, 19.205], [-3.013, 7.963, 20.386], [-8.288, 8.088, 20.08], [-1.753, 2.504, 20.39], [-9.69, 4.901, 20.361], [0.66, 4.934, 20.522], [-4.442, 4.83, 20.541]]}, "structure_relaxed_in_r2scan": {"lattice_angstrom": [[3.921, 5.545, 0.0], [-11.762, 5.545, 0.0], [-1.796, -0.01, 37.801]], "species": ["Cu", "Cu", "Cu", "Cu", "Cu", "Cu", "Cu", "Cu", "Si", "Cu", "Cu", "Cu", "Si", "Cu", "Y", "Y", "Y", "Y", "Ge", "Ge", "Ge", "Y", "Si", "Y", "Ge", "Si", "Y", "Y", "Ge", "Si", "Ge", "Si", "Ge", "Ge", "Si", "Si", "Si", "Si", "Si", "Ge", "Ge", "Ge", "Si", "Ge", "Si", "Si", "Si", "Si", "Ge", "Ge", "Ge", "Ge", "Si", "Si", "Si", "Si", "Ge", "Ge", "Ge", "Ge", "Si", "Si", "Si", "Si", "Ge", "Ge", "Ge", "Ge", "Si", "Si", "Si", "Si", "Ge", "Ge", "Ge", "Ge", "Si", "Si", "Si", "Si", "Ge", "Ge", "Ge", "Ge", "Si", "Si", "Si", "Si", "Ge", "Ge", "Ge", "Ge", "Si", "Si", "Si", "Si", "Ge", "Ge", "Ge", "Ge", "Ge", "Ge", "Ge", "Ge", "Si", "Si", "Si", "Si", "Si", "Si", "Si", "Si", "Ge", "Ge", "Ge", "Ge", "Y", "Cu", "Ge", "Si", "Ge", "Si", "Ge", "Y", "Y", "Y", "Y", "Y", "Y", "Cu", "Cu", "Cu", "Cu", "Cu", "Cu", "Cu", "Cu", "Cu", "Cu", "Cu", "Cu", "Y", "Y", "Y", "Y", "Y", "Y", "Cu", "Cu", "Cu", "Cu", "Cu", "Cu", "Cu", "Cu", "Cu", "Cu", "Cu", "Cu", "Y", "Y", "Y", "Y", "Y", "Y"], "cartesian_positions_angstrom": [[-2.52, 2.015, -16.198], [-10.555, 5.539, -16.217], [-3.748, 7.328, -16.146], [-5.087, 5.272, -16.195], [-0.07, 5.469, -16.073], [-9.146, 7.626, -16.083], [-5.203, 8.936, -15.197], [-6.683, 6.79, -15.212], [-1.252, 3.644, -14.93], [-0.396, 1.324, -14.774], [-1.974, 6.23, -14.661], [1.062, 3.594, -14.719], [-8.723, 5.676, -14.792], [-3.483, 4.192, -14.487], [-6.404, 3.818, -14.293], [-7.737, 9.34, -14.255], [0.828, 6.8, -13.568], [-4.544, 6.723, -13.143], [-7.349, 6.403, -12.824], [-5.158, 9.617, -12.689], [-1.763, 7.322, -12.283], [-10.106, 6.856, -12.561], [-4.22, 3.799, -12.229], [-1.308, 3.973, -11.946], [1.561, 4.13, -12.393], [3.162, 5.778, -12.214], [-7.499, 8.784, -10.911], [-6.904, 4.133, -10.762], [-2.042, 1.718, -9.954], [-3.883, 5.072, -10.059], [-5.529, 6.856, -10.085], [0.196, 5.476, -9.875], [-1.926, 6.628, -9.881], [-9.683, 7.154, -9.721], [-0.009, 0.395, -9.845], [-7.612, 6.248, -8.797], [-1.975, 2.787, -7.81], [-6.102, 8.048, -7.967], [-2.038, 8.191, -7.894], [-0.04, 4.238, -7.818], [-3.992, 4.04, -7.859], [-7.849, 9.804, -7.928], [1.922, 2.909, -7.77], [-7.972, 4.011, -7.829], [-7.83, 5.5, -5.916], [-3.965, 5.507, -5.917], [0.051, 0.028, -5.895], [0.004, 5.565, -5.856], [-5.889, 6.916, -5.858], [-1.993, 6.882, -5.878], [-9.751, 6.96, -5.886], [-1.941, 1.389, -5.878], [-5.881, 8.317, -3.921], [-5.881, 2.772, -3.921], [1.96, 2.772, -3.921], [-1.96, 2.772, -3.921], [-7.841, 4.158, -3.921], [-3.921, 4.158, -3.921], [-7.841, 9.703, -3.921], [0.0, 4.158, -3.921], [-7.841, 5.545, -1.96], [-3.921, 5.545, -1.96], [0.0, 0.0, -1.96], [0.0, 5.545, -1.96], [-5.881, 6.931, -1.96], [-1.96, 6.931, -1.96], [-9.802, 6.931, -1.96], [-1.96, 1.386, -1.96], [-5.881, 8.317, 0.0], [-5.881, 2.772, 0.0], [1.96, 2.772, 0.0], [-1.96, 2.772, 0.0], [-7.841, 4.158, 0.0], [-3.921, 4.158, 0.0], [-7.841, 9.703, 0.0], [0.0, 4.158, 0.0], [-7.841, 5.545, 1.96], [-3.921, 5.545, 1.96], [0.0, 0.0, 1.96], [0.0, 5.545, 1.96], [-5.881, 6.931, 1.96], [-1.96, 6.931, 1.96], [-9.802, 6.931, 1.96], [-1.96, 1.386, 1.96], [-5.881, 8.317, 3.921], [-5.881, 2.772, 3.921], [1.96, 2.772, 3.921], [-1.96, 2.772, 3.921], [-7.841, 4.158, 3.921], [-3.921, 4.158, 3.921], [-7.841, 9.703, 3.921], [0.0, 4.158, 3.921], [-7.839, 5.56, 5.872], [-3.918, 5.558, 5.863], [-0.04, -0.009, 5.881], [-0.011, 5.539, 5.872], [-5.872, 6.944, 5.887], [-1.958, 6.945, 5.907], [-9.825, 6.903, 5.871], [-1.99, 1.398, 5.893], [-7.878, 9.622, 7.792], [-3.958, 4.179, 7.818], [-0.013, 4.164, 7.832], [-7.825, 4.226, 7.85], [-5.858, 8.378, 7.812], [-9.856, 8.259, 7.836], [-2.002, 8.301, 7.9], [-1.984, 2.764, 7.877], [-0.077, 5.481, 9.819], [-7.864, 10.909, 9.78], [-4.061, 5.582, 9.836], [-7.794, 5.63, 9.823], [-9.872, 6.869, 9.833], [-5.88, 7.098, 9.819], [-2.119, 6.88, 9.895], [-1.802, 1.321, 9.893], [-3.95, 2.893, 10.578], [-0.724, 3.44, 10.902], [-7.398, 4.262, 11.731], [1.406, 2.685, 11.8], [3.062, 4.445, 11.889], [-5.184, 8.135, 11.944], [-2.411, 4.533, 12.263], [0.323, 5.257, 12.839], [-10.066, 5.27, 12.705], [-5.023, 5.325, 12.979], [-2.444, 7.532, 13.186], [-1.166, 2.019, 13.31], [-7.714, 7.707, 13.447], [-3.77, 2.708, 14.03], [1.397, 2.497, 14.242], [-7.582, 4.753, 14.269], [-5.094, 8.067, 14.355], [2.989, 4.831, 14.337], [-2.236, 4.844, 14.533], [1.26, 6.224, 15.452], [-9.23, 6.147, 15.444], [-0.138, 3.983, 15.487], [-6.678, 9.59, 15.459], [-5.442, 3.983, 15.479], [-3.965, 6.209, 15.547], [-1.307, 6.712, 16.547], [-6.6, 6.626, 16.655], [-0.044, 1.094, 16.647], [-4.139, 9.045, 16.88], [2.389, 3.518, 16.798], [-2.809, 3.543, 16.894], [-3.924, 6.155, 17.977], [-9.194, 6.195, 17.896], [1.22, 6.152, 17.939], [-6.773, 9.505, 17.903], [-0.195, 3.994, 17.977], [-5.447, 3.981, 17.938], [-0.378, 7.618, 19.128], [-5.561, 7.567, 19.185], [0.895, 2.042, 19.217], [-7.059, 5.384, 19.192], [3.313, 5.392, 19.157], [-1.82, 5.44, 19.185], [-2.966, 7.976, 20.37], [-8.206, 8.075, 20.106], [-1.717, 2.529, 20.297], [-9.646, 4.91, 20.35], [0.698, 4.946, 20.573], [-4.406, 4.839, 20.486]]}}, {"contact_face": "(110)", "contact_strains_percent": [2.2, -2.9], "area_angstrom2": 87.0, "formula": "Cu42Ge52Si50Y27", "electron_barrier_eV": 0.43, "hole_barrier_eV": 0.6, "interface_energy_J_per_m2": -0.42, "k_mesh": [4, 2, 1], "largest_force_eV_per_angstrom": 0.054, "relaxation_settled": true, "thickest_mixed_layer_angstrom": 4.2, "contact_atoms": 69, "contact_atoms_over_3.6_angstrom_from_the_semiconductors": 32, "structure_from_the_learned_potential": {"lattice_angstrom": [[-7.841, 0.0, 0.0], [-3.921, -11.089, 0.0], [-1.424, -0.094, 39.172]], "species": ["Cu", "Cu", "Cu", "Cu", "Cu", "Cu", "Y", "Y", "Y", "Cu", "Si", "Cu", "Cu", "Ge", "Cu", "Ge", "Cu", "Y", "Ge", "Si", "Ge", "Si", "Cu", "Y", "Y", "Y", "Si", "Y", "Ge", "Ge", "Si", "Si", "Ge", "Si", "Ge", "Si", "Si", "Si", "Ge", "Ge", "Si", "Ge", "Ge", "Si", "Si", "Si", "Si", "Si", "Ge", "Ge", "Ge", "Ge", "Si", "Si", "Si", "Si", "Ge", "Ge", "Ge", "Ge", "Si", "Si", "Si", "Si", "Ge", "Ge", "Ge", "Ge", "Si", "Si", "Si", "Si", "Ge", "Ge", "Ge", "Ge", "Si", "Si", "Si", "Si", "Ge", "Ge", "Ge", "Ge", "Si", "Si", "Si", "Si", "Ge", "Ge", "Ge", "Ge", "Si", "Si", "Si", "Si", "Ge", "Ge", "Ge", "Ge", "Si", "Ge", "Ge", "Si", "Ge", "Ge", "Si", "Si", "Ge", "Ge", "Si", "Ge", "Si", "Si", "Si", "Ge", "Y", "Y", "Ge", "Ge", "Si", "Ge", "Y", "Y", "Si", "Cu", "Cu", "Cu", "Ge", "Cu", "Cu", "Cu", "Y", "Y", "Y", "Cu", "Cu", "Cu", "Cu", "Cu", "Cu", "Y", "Y", "Y", "Cu", "Cu", "Cu", "Cu", "Cu", "Cu", "Y", "Y", "Y", "Cu", "Cu", "Cu", "Cu", "Cu", "Cu", "Y", "Y", "Y", "Cu", "Cu", "Cu", "Cu", "Cu", "Cu", "Y", "Y", "Y"], "cartesian_positions_angstrom": [[-0.518, -0.271, -16.734], [-8.231, -7.755, -16.46], [-4.319, -4.032, -16.468], [-3.748, -8.918, -16.142], [-7.485, -4.998, -15.85], [-3.591, -1.276, -15.777], [-6.132, -2.394, -15.081], [-2.435, -6.03, -15.48], [-6.357, -9.787, -15.027], [-1.267, -1.573, -14.799], [-2.857, -3.259, -14.801], [-11.23, -10.851, -14.669], [-9.69, -8.742, -14.585], [-7.664, -6.895, -14.254], [-5.415, -5.285, -14.339], [-4.403, -7.696, -14.134], [-4.918, 0.077, -14.032], [-8.348, -4.272, -12.818], [-7.977, -1.235, -12.804], [-3.395, -4.609, -12.975], [-5.457, -3.608, -12.374], [-8.083, -9.128, -12.814], [-3.079, -6.705, -12.148], [-3.035, -1.604, -12.355], [-3.418, -9.581, -12.126], [-6.1, -7.103, -11.816], [-9.098, -7.758, -11.214], [-6.115, -1.51, -10.59], [-2.122, -4.076, -10.142], [-5.982, -4.504, -9.976], [-3.88, -5.808, -10.039], [-8.155, -5.793, -9.967], [-5.871, -9.446, -9.96], [-3.742, -0.02, -9.89], [-9.558, -9.59, -9.591], [-3.941, -10.777, -9.555], [-5.859, -2.865, -7.965], [-1.948, -2.868, -7.992], [-3.91, -6.932, -7.88], [-7.862, -6.866, -7.784], [-5.902, -8.272, -7.861], [-3.863, -1.413, -7.9], [-7.852, -1.42, -7.85], [-9.781, -8.277, -7.658], [-7.846, -5.49, -5.859], [-3.902, -5.545, -5.916], [-3.917, -0.039, -5.899], [-0.011, -0.017, -5.885], [-9.798, -9.754, -5.815], [-5.896, -9.697, -5.908], [-5.861, -4.152, -5.905], [-1.964, -4.123, -5.92], [-5.881, -2.772, -3.921], [-1.96, -2.772, -3.921], [-5.881, -8.317, -3.921], [-9.802, -8.317, -3.921], [-7.841, -6.931, -3.921], [-3.921, -6.931, -3.921], [-3.921, -1.386, -3.921], [-7.841, -1.386, -3.921], [-3.921, 0.0, -1.96], [0.0, 0.0, -1.96], [-3.921, -5.545, -1.96], [-7.841, -5.545, -1.96], [-5.881, -4.158, -1.96], [-1.96, -4.158, -1.96], [-5.881, -9.703, -1.96], [-9.802, -9.703, -1.96], [-5.881, -8.317, 0.0], [-9.802, -8.317, 0.0], [-1.96, -2.772, 0.0], [-5.881, -2.772, 0.0], [-3.921, -1.386, 0.0], [-7.841, -1.386, 0.0], [-3.921, -6.931, 0.0], [-7.841, -6.931, 0.0], [-3.921, -5.545, 1.96], [-7.841, -5.545, 1.96], [0.0, 0.0, 1.96], [-3.921, 0.0, 1.96], [-5.881, -9.703, 1.96], [-9.802, -9.703, 1.96], [-1.96, -4.158, 1.96], [-5.881, -4.158, 1.96], [-1.96, -2.772, 3.921], [-5.881, -2.772, 3.921], [-9.802, -8.317, 3.921], [-5.881, -8.317, 3.921], [-3.921, -6.931, 3.921], [-7.841, -6.931, 3.921], [-7.841, -1.386, 3.921], [-3.921, -1.386, 3.921], [0.027, -0.048, 5.942], [-3.901, -0.03, 5.907], [-7.868, -5.515, 5.867], [-3.952, -5.505, 5.851], [-1.992, -4.138, 5.877], [-5.912, -4.14, 5.895], [-9.776, -9.74, 5.853], [-5.851, -9.724, 5.892], [-9.801, -8.267, 7.73], [-3.892, -6.893, 7.776], [-7.804, -6.914, 7.804], [-5.859, -8.273, 7.808], [-3.999, -1.386, 7.912], [-7.856, -1.466, 7.943], [-2.004, -2.802, 7.88], [-5.872, -2.887, 7.96], [-10.075, -9.539, 9.695], [-6.096, -9.669, 9.724], [-4.109, -11.062, 9.879], [-1.704, -4.169, 9.848], [-4.146, 0.08, 9.872], [-7.63, -5.624, 9.843], [-3.573, -5.748, 9.869], [-5.565, -4.265, 9.989], [-7.438, -2.724, 11.679], [-3.417, -2.323, 11.323], [-2.902, -7.601, 11.457], [-8.292, -6.859, 11.833], [-6.42, -8.909, 12.022], [-0.802, -0.117, 12.293], [-9.356, -10.093, 12.512], [-5.282, -5.999, 12.594], [-1.847, -4.273, 12.911], [-4.284, -8.843, 13.209], [-1.588, -2.069, 13.729], [-7.817, -5.327, 13.637], [-4.743, -1.555, 13.669], [-3.791, -3.772, 13.97], [-7.394, -7.816, 13.894], [-7.243, -0.672, 14.121], [-10.256, -6.811, 14.503], [-6.461, -10.504, 14.588], [-6.566, -3.317, 15.105], [-9.308, -4.037, 15.329], [-5.221, -7.652, 15.234], [-5.274, -0.214, 15.556], [-4.559, -5.275, 15.79], [-8.6, -8.927, 15.726], [-0.777, -1.517, 15.992], [-7.477, -6.274, 16.509], [-3.56, -2.417, 16.598], [-11.416, -9.767, 16.458], [-2.418, -5.274, 17.219], [-6.373, -1.547, 17.34], [-6.353, -8.92, 17.144], [-5.699, -4.067, 17.753], [-1.866, -0.204, 17.664], [-9.701, -7.686, 17.584], [-8.55, -3.18, 18.429], [-8.58, -10.442, 18.34], [-4.631, -6.805, 18.297], [-7.474, -7.696, 19.046], [-3.495, -3.99, 19.086], [-7.516, -0.262, 19.07], [-2.869, -1.475, 19.526], [-10.792, -8.959, 19.423], [-6.854, -5.336, 19.538], [-9.663, -6.204, 20.166], [-5.699, -2.431, 20.209], [-5.779, -9.746, 20.146], [-4.674, -5.315, 20.837], [-0.592, -1.618, 20.89], [-8.576, -8.952, 20.882], [-7.868, -4.013, 21.384], [-4.114, -0.246, 21.339], [-4.009, -7.717, 21.277], [-2.793, -3.144, 21.887], [-10.761, -10.511, 22.046], [-6.917, -6.84, 22.183]]}, "structure_relaxed_in_r2scan": {"lattice_angstrom": [[-7.841, 0.0, 0.0], [-3.921, -11.089, 0.0], [-1.375, -0.065, 39.184]], "species": ["Cu", "Cu", "Cu", "Cu", "Cu", "Cu", "Y", "Y", "Y", "Cu", "Si", "Cu", "Cu", "Ge", "Cu", "Ge", "Cu", "Y", "Ge", "Si", "Ge", "Si", "Cu", "Y", "Y", "Y", "Si", "Y", "Ge", "Ge", "Si", "Si", "Ge", "Si", "Ge", "Si", "Si", "Si", "Ge", "Ge", "Si", "Ge", "Ge", "Si", "Si", "Si", "Si", "Si", "Ge", "Ge", "Ge", "Ge", "Si", "Si", "Si", "Si", "Ge", "Ge", "Ge", "Ge", "Si", "Si", "Si", "Si", "Ge", "Ge", "Ge", "Ge", "Si", "Si", "Si", "Si", "Ge", "Ge", "Ge", "Ge", "Si", "Si", "Si", "Si", "Ge", "Ge", "Ge", "Ge", "Si", "Si", "Si", "Si", "Ge", "Ge", "Ge", "Ge", "Si", "Si", "Si", "Si", "Ge", "Ge", "Ge", "Ge", "Si", "Ge", "Ge", "Si", "Ge", "Ge", "Si", "Si", "Ge", "Ge", "Si", "Ge", "Si", "Si", "Si", "Ge", "Y", "Y", "Ge", "Ge", "Si", "Ge", "Y", "Y", "Si", "Cu", "Cu", "Cu", "Ge", "Cu", "Cu", "Cu", "Y", "Y", "Y", "Cu", "Cu", "Cu", "Cu", "Cu", "Cu", "Y", "Y", "Y", "Cu", "Cu", "Cu", "Cu", "Cu", "Cu", "Y", "Y", "Y", "Cu", "Cu", "Cu", "Cu", "Cu", "Cu", "Y", "Y", "Y", "Cu", "Cu", "Cu", "Cu", "Cu", "Cu", "Y", "Y", "Y"], "cartesian_positions_angstrom": [[-0.494, -0.318, -16.715], [-8.25, -7.742, -16.431], [-4.324, -4.051, -16.454], [-3.732, -8.92, -16.121], [-7.49, -5.022, -15.862], [-3.595, -1.244, -15.734], [-6.128, -2.379, -15.084], [-2.467, -6.014, -15.482], [-6.364, -9.747, -15.089], [-1.274, -1.569, -14.775], [-2.913, -3.227, -14.768], [-11.248, -10.839, -14.644], [-9.69, -8.71, -14.555], [-7.687, -6.855, -14.252], [-5.405, -5.298, -14.321], [-4.38, -7.731, -14.122], [-4.95, 0.116, -14.001], [-8.384, -4.235, -12.849], [-7.982, -1.233, -12.793], [-3.429, -4.588, -12.955], [-5.497, -3.61, -12.37], [-8.049, -9.128, -12.816], [-3.097, -6.69, -12.156], [-3.07, -1.535, -12.376], [-3.4, -9.577, -12.105], [-6.092, -7.089, -11.821], [-9.089, -7.756, -11.235], [-6.098, -1.487, -10.588], [-2.112, -4.059, -10.129], [-5.963, -4.488, -9.965], [-3.863, -5.788, -10.049], [-8.142, -5.771, -9.947], [-5.878, -9.448, -9.968], [-3.755, -0.013, -9.852], [-9.565, -9.587, -9.604], [-3.948, -10.778, -9.547], [-5.852, -2.86, -7.94], [-1.945, -2.873, -7.973], [-3.91, -6.928, -7.898], [-7.868, -6.885, -7.791], [-5.898, -8.282, -7.858], [-3.857, -1.415, -7.889], [-7.85, -1.417, -7.848], [-9.79, -8.285, -7.67], [-7.845, -5.505, -5.86], [-3.901, -5.555, -5.918], [-3.919, -0.04, -5.893], [-0.007, -0.02, -5.879], [-9.8, -9.751, -5.822], [-5.895, -9.702, -5.909], [-5.865, -4.166, -5.895], [-1.96, -4.134, -5.908], [-5.881, -2.772, -3.921], [-1.96, -2.772, -3.921], [-5.881, -8.317, -3.921], [-9.802, -8.317, -3.921], [-7.841, -6.931, -3.921], [-3.921, -6.931, -3.921], [-3.921, -1.386, -3.921], [-7.841, -1.386, -3.921], [-3.921, 0.0, -1.96], [0.0, 0.0, -1.96], [-3.921, -5.545, -1.96], [-7.841, -5.545, -1.96], [-5.881, -4.158, -1.96], [-1.96, -4.158, -1.96], [-5.881, -9.703, -1.96], [-9.802, -9.703, -1.96], [-5.881, -8.317, 0.0], [-9.802, -8.317, 0.0], [-1.96, -2.772, 0.0], [-5.881, -2.772, 0.0], [-3.921, -1.386, 0.0], [-7.841, -1.386, 0.0], [-3.921, -6.931, 0.0], [-7.841, -6.931, 0.0], [-3.921, -5.545, 1.96], [-7.841, -5.545, 1.96], [0.0, 0.0, 1.96], [-3.921, 0.0, 1.96], [-5.881, -9.703, 1.96], [-9.802, -9.703, 1.96], [-1.96, -4.158, 1.96], [-5.881, -4.158, 1.96], [-1.96, -2.772, 3.921], [-5.881, -2.772, 3.921], [-9.802, -8.317, 3.921], [-5.881, -8.317, 3.921], [-3.921, -6.931, 3.921], [-7.841, -6.931, 3.921], [-7.841, -1.386, 3.921], [-3.921, -1.386, 3.921], [0.029, -0.043, 5.932], [-3.907, -0.027, 5.898], [-7.872, -5.522, 5.864], [-3.946, -5.508, 5.844], [-1.991, -4.136, 5.861], [-5.913, -4.152, 5.88], [-9.782, -9.732, 5.856], [-5.856, -9.724, 5.897], [-9.818, -8.277, 7.741], [-3.903, -6.897, 7.767], [-7.825, -6.914, 7.803], [-5.878, -8.275, 7.812], [-4.01, -1.368, 7.905], [-7.86, -1.465, 7.936], [-2.009, -2.792, 7.845], [-5.862, -2.894, 7.927], [-10.109, -9.561, 9.704], [-6.129, -9.655, 9.737], [-4.166, -11.07, 9.868], [-1.713, -4.128, 9.822], [-4.177, 0.078, 9.876], [-7.67, -5.618, 9.824], [-3.56, -5.737, 9.842], [-5.584, -4.272, 9.977], [-7.45, -2.746, 11.688], [-3.389, -2.314, 11.345], [-2.886, -7.617, 11.422], [-8.226, -6.888, 11.818], [-6.408, -8.852, 12.019], [-0.8, -0.123, 12.287], [-9.326, -10.043, 12.59], [-5.266, -5.944, 12.657], [-1.872, -4.294, 12.968], [-4.309, -8.8, 13.189], [-1.572, -2.086, 13.748], [-7.822, -5.329, 13.629], [-4.706, -1.537, 13.678], [-3.789, -3.754, 14.033], [-7.408, -7.817, 13.918], [-7.259, -0.651, 14.106], [-10.255, -6.798, 14.543], [-6.456, -10.52, 14.576], [-6.565, -3.268, 15.113], [-9.295, -4.052, 15.376], [-5.223, -7.682, 15.262], [-5.291, -0.243, 15.565], [-4.596, -5.282, 15.794], [-8.624, -8.941, 15.704], [-0.764, -1.482, 16.003], [-7.472, -6.252, 16.522], [-3.525, -2.406, 16.629], [-11.402, -9.77, 16.462], [-2.42, -5.262, 17.254], [-6.347, -1.533, 17.376], [-6.356, -8.922, 17.163], [-5.696, -4.084, 17.752], [-1.867, -0.189, 17.68], [-9.712, -7.682, 17.56], [-8.525, -3.166, 18.432], [-8.581, -10.432, 18.369], [-4.635, -6.816, 18.308], [-7.484, -7.711, 19.068], [-3.486, -3.999, 19.116], [-7.503, -0.263, 19.102], [-2.859, -1.486, 19.548], [-10.798, -8.944, 19.408], [-6.867, -5.346, 19.523], [-9.659, -6.198, 20.204], [-5.673, -2.451, 20.234], [-5.787, -9.762, 20.197], [-4.683, -5.303, 20.842], [-0.562, -1.646, 20.91], [-8.548, -8.951, 20.946], [-7.854, -4.027, 21.39], [-4.077, -0.273, 21.374], [-3.999, -7.727, 21.286], [-2.772, -3.126, 21.942], [-10.735, -10.503, 22.054], [-6.876, -6.83, 22.184]]}}, {"contact_face": "(011)", "contact_strains_percent": [3.1, -0.9], "area_angstrom2": 65.2, "formula": "Cu36Ge38Si36Y23", "electron_barrier_eV": 0.68, "hole_barrier_eV": 0.35, "interface_energy_J_per_m2": -0.24, "k_mesh": [6, 2, 1], "largest_force_eV_per_angstrom": 0.057, "relaxation_settled": true, "thickest_mixed_layer_angstrom": 3.7, "contact_atoms": 59, "contact_atoms_over_3.6_angstrom_from_the_semiconductors": 34, "structure_from_the_learned_potential": {"lattice_angstrom": [[0.0, 5.545, 0.0], [-11.762, 0.0, 0.0], [3.283, 1.01, 40.352]], "species": ["Y", "Y", "Cu", "Y", "Cu", "Cu", "Cu", "Cu", "Cu", "Cu", "Ge", "Cu", "Y", "Cu", "Si", "Si", "Y", "Y", "Cu", "Ge", "Si", "Si", "Ge", "Ge", "Ge", "Si", "Ge", "Ge", "Si", "Ge", "Si", "Si", "Si", "Si", "Ge", "Ge", "Ge", "Si", "Si", "Si", "Ge", "Ge", "Ge", "Si", "Si", "Si", "Ge", "Ge", "Ge", "Si", "Si", "Si", "Ge", "Ge", "Ge", "Si", "Si", "Si", "Ge", "Ge", "Ge", "Si", "Si", "Si", "Ge", "Ge", "Ge", "Si", "Si", "Si", "Ge", "Ge", "Ge", "Ge", "Ge", "Ge", "Si", "Si", "Si", "Si", "Y", "Y", "Ge", "Si", "Ge", "Si", "Ge", "Ge", "Ge", "Ge", "Si", "Y", "Y", "Y", "Cu", "Cu", "Si", "Cu", "Y", "Y", "Y", "Cu", "Cu", "Cu", "Cu", "Cu", "Cu", "Cu", "Cu", "Cu", "Cu", "Cu", "Y", "Y", "Y", "Y", "Y", "Y", "Cu", "Cu", "Cu", "Cu", "Cu", "Cu", "Cu", "Cu", "Cu", "Cu", "Cu", "Cu", "Y", "Y", "Y"], "cartesian_positions_angstrom": [[-1.153, 3.441, -15.143], [-8.969, 5.215, -15.112], [-10.146, 2.402, -15.091], [-5.176, 1.541, -15.01], [-2.384, 0.665, -15.0], [-6.221, 4.304, -14.958], [-0.066, 0.725, -14.147], [-3.943, 4.509, -14.089], [-7.828, 2.649, -13.989], [-10.848, 4.081, -13.25], [-3.083, 2.404, -13.131], [-7.014, 0.443, -12.993], [-9.775, 1.328, -12.326], [-4.63, 0.689, -12.25], [-0.76, 2.343, -12.19], [-8.598, 4.205, -12.135], [-1.796, 5.117, -12.069], [-5.732, 3.553, -11.947], [-10.795, 3.597, -10.915], [-5.939, 1.301, -10.076], [-7.989, 5.506, -10.039], [-3.894, 5.527, -10.016], [-1.842, 1.486, -9.87], [-11.644, 5.479, -9.716], [-9.863, 1.608, -9.591], [-5.904, 2.718, -8.031], [-3.938, 4.159, -7.987], [-7.838, 4.188, -7.942], [-1.951, 2.798, -7.866], [0.016, 4.144, -7.701], [-9.765, 2.824, -7.628], [-0.021, 0.038, -5.824], [-7.785, -0.017, -5.922], [-3.95, -0.033, -5.945], [-2.0, 1.385, -5.903], [-9.762, 1.331, -5.798], [-5.867, 1.431, -5.948], [-9.802, 2.772, -3.921], [-5.881, 2.772, -3.921], [-1.96, 2.772, -3.921], [0.0, 4.158, -3.921], [-7.841, 4.158, -3.921], [-3.921, 4.158, -3.921], [-7.841, 0.0, -1.96], [-3.921, 0.0, -1.96], [0.0, 0.0, -1.96], [-9.802, 1.386, -1.96], [-5.881, 1.386, -1.96], [-1.96, 1.386, -1.96], [-5.881, 2.772, 0.0], [-1.96, 2.772, 0.0], [-9.802, 2.772, 0.0], [-7.841, 4.158, 0.0], [-3.921, 4.158, 0.0], [0.0, 4.158, 0.0], [-3.921, 0.0, 1.96], [0.0, 0.0, 1.96], [-7.841, 0.0, 1.96], [-5.881, 1.386, 1.96], [-1.96, 1.386, 1.96], [-9.802, 1.386, 1.96], [-1.96, 2.772, 3.921], [-9.802, 2.772, 3.921], [-5.881, 2.772, 3.921], [-3.921, 4.158, 3.921], [0.0, 4.158, 3.921], [-7.841, 4.158, 3.921], [0.022, 0.044, 5.884], [-7.862, 0.075, 5.78], [-3.935, -0.092, 5.976], [-1.983, 1.338, 5.908], [-9.799, 1.498, 5.972], [-5.855, 1.364, 5.828], [-7.747, 4.328, 7.75], [-0.064, 4.213, 7.841], [-3.921, 4.062, 8.052], [-1.923, 2.622, 7.958], [-9.76, 2.914, 8.102], [-7.134, 0.809, 8.991], [-6.034, 2.631, 7.857], [-10.022, 0.402, 9.852], [-4.328, 1.854, 10.258], [-0.899, 2.061, 10.196], [-0.896, 4.557, 10.186], [-9.401, 3.117, 10.677], [-3.263, 4.712, 10.378], [-7.076, 5.847, 11.294], [-6.878, 3.334, 11.064], [-2.153, 3.149, 12.321], [-10.078, 4.719, 12.562], [-5.936, 1.792, 12.796], [-1.025, 5.927, 12.84], [-4.756, 4.519, 12.964], [-8.906, 1.865, 13.279], [-3.725, 1.65, 13.42], [-7.725, 4.668, 13.414], [-11.647, 3.12, 13.576], [-3.241, 5.747, 15.371], [-2.12, 2.973, 15.43], [-6.016, 1.094, 15.559], [-9.95, 4.66, 15.527], [-11.102, 1.91, 15.498], [-7.167, 3.834, 15.595], [-4.807, 3.977, 16.262], [-8.772, 2.048, 16.35], [-0.956, 5.785, 16.305], [-7.904, 5.526, 17.466], [-3.976, 1.878, 17.434], [-0.08, 3.676, 17.442], [-9.511, 3.803, 18.31], [-5.576, 5.698, 18.312], [-1.666, 1.965, 18.249], [-10.687, 1.022, 18.325], [-6.717, 2.915, 18.378], [-2.842, 4.743, 18.315], [-7.852, 5.543, 20.352], [-3.901, 1.83, 20.364], [-0.026, 3.67, 20.353], [-9.002, 2.741, 20.472], [-5.08, 4.588, 20.478], [-1.165, 0.888, 20.448], [-10.603, 1.004, 21.28], [-6.664, 2.848, 21.3], [-2.75, 4.699, 21.286], [-9.72, 4.45, 22.298], [-5.783, 0.752, 22.316], [-1.88, 2.603, 22.356], [-11.311, 2.722, 23.139], [-7.374, 4.558, 23.115], [-3.462, 0.855, 23.181], [-0.72, 5.488, 23.27], [-8.551, 1.774, 23.257], [-4.605, 3.616, 23.284]]}, "structure_relaxed_in_r2scan": {"lattice_angstrom": [[0.0, 5.545, 0.0], [-11.762, 0.0, 0.0], [3.298, 0.941, 40.389]], "species": ["Y", "Y", "Cu", "Y", "Cu", "Cu", "Cu", "Cu", "Cu", "Cu", "Ge", "Cu", "Y", "Cu", "Si", "Si", "Y", "Y", "Cu", "Ge", "Si", "Si", "Ge", "Ge", "Ge", "Si", "Ge", "Ge", "Si", "Ge", "Si", "Si", "Si", "Si", "Ge", "Ge", "Ge", "Si", "Si", "Si", "Ge", "Ge", "Ge", "Si", "Si", "Si", "Ge", "Ge", "Ge", "Si", "Si", "Si", "Ge", "Ge", "Ge", "Si", "Si", "Si", "Ge", "Ge", "Ge", "Si", "Si", "Si", "Ge", "Ge", "Ge", "Si", "Si", "Si", "Ge", "Ge", "Ge", "Ge", "Ge", "Ge", "Si", "Si", "Si", "Si", "Y", "Y", "Ge", "Si", "Ge", "Si", "Ge", "Ge", "Ge", "Ge", "Si", "Y", "Y", "Y", "Cu", "Cu", "Si", "Cu", "Y", "Y", "Y", "Cu", "Cu", "Cu", "Cu", "Cu", "Cu", "Cu", "Cu", "Cu", "Cu", "Cu", "Y", "Y", "Y", "Y", "Y", "Y", "Cu", "Cu", "Cu", "Cu", "Cu", "Cu", "Cu", "Cu", "Cu", "Cu", "Cu", "Cu", "Y", "Y", "Y"], "cartesian_positions_angstrom": [[-1.159, 3.441, -15.157], [-8.996, 5.262, -15.135], [-10.13, 2.417, -15.121], [-5.126, 1.556, -15.013], [-2.368, 0.645, -15.03], [-6.207, 4.323, -14.995], [-0.048, 0.702, -14.153], [-3.926, 4.463, -14.132], [-7.8, 2.675, -13.986], [-10.825, 4.055, -13.278], [-3.051, 2.38, -13.13], [-6.99, 0.414, -13.044], [-9.773, 1.318, -12.314], [-4.641, 0.702, -12.226], [-0.756, 2.296, -12.186], [-8.587, 4.212, -12.118], [-1.799, 5.079, -12.051], [-5.698, 3.544, -11.918], [-10.854, 3.582, -10.948], [-5.976, 1.317, -10.042], [-8.011, 5.489, -10.011], [-3.912, 5.57, -9.994], [-1.848, 1.468, -9.849], [-11.65, 5.465, -9.719], [-9.901, 1.619, -9.593], [-5.911, 2.728, -7.995], [-3.936, 4.161, -7.986], [-7.855, 4.189, -7.924], [-1.96, 2.788, -7.851], [0.001, 4.139, -7.693], [-9.78, 2.82, -7.622], [-0.024, 0.036, -5.823], [-7.793, -0.01, -5.91], [-3.955, -0.034, -5.94], [-2.006, 1.378, -5.895], [-9.77, 1.332, -5.799], [-5.873, 1.428, -5.932], [-9.802, 2.772, -3.921], [-5.881, 2.772, -3.921], [-1.96, 2.772, -3.921], [0.0, 4.158, -3.921], [-7.841, 4.158, -3.921], [-3.921, 4.158, -3.921], [-7.841, 0.0, -1.96], [-3.921, 0.0, -1.96], [0.0, 0.0, -1.96], [-9.802, 1.386, -1.96], [-5.881, 1.386, -1.96], [-1.96, 1.386, -1.96], [-5.881, 2.772, 0.0], [-1.96, 2.772, 0.0], [-9.802, 2.772, 0.0], [-7.841, 4.158, 0.0], [-3.921, 4.158, 0.0], [0.0, 4.158, 0.0], [-3.921, 0.0, 1.96], [0.0, 0.0, 1.96], [-7.841, 0.0, 1.96], [-5.881, 1.386, 1.96], [-1.96, 1.386, 1.96], [-9.802, 1.386, 1.96], [-1.96, 2.772, 3.921], [-9.802, 2.772, 3.921], [-5.881, 2.772, 3.921], [-3.921, 4.158, 3.921], [0.0, 4.158, 3.921], [-7.841, 4.158, 3.921], [0.025, 0.05, 5.87], [-7.865, 0.08, 5.776], [-3.936, -0.094, 5.959], [-1.981, 1.342, 5.91], [-9.797, 1.515, 5.973], [-5.854, 1.367, 5.82], [-7.723, 4.372, 7.772], [-0.059, 4.227, 7.828], [-3.91, 4.065, 8.046], [-1.912, 2.64, 7.935], [-9.727, 2.95, 8.106], [-7.192, 0.927, 8.98], [-6.038, 2.658, 7.826], [-10.058, 0.389, 9.839], [-4.35, 1.839, 10.265], [-0.862, 2.076, 10.166], [-0.893, 4.558, 10.162], [-9.413, 3.079, 10.687], [-3.251, 4.703, 10.384], [-7.024, 5.843, 11.254], [-6.916, 3.28, 11.135], [-2.131, 3.106, 12.338], [-10.078, 4.679, 12.544], [-5.963, 1.775, 12.816], [-0.996, 5.913, 12.795], [-4.716, 4.52, 12.937], [-8.909, 1.842, 13.262], [-3.757, 1.677, 13.487], [-7.743, 4.646, 13.395], [-11.629, 3.082, 13.581], [-3.256, 5.756, 15.407], [-2.101, 3.001, 15.43], [-6.021, 1.118, 15.578], [-9.987, 4.691, 15.516], [-11.081, 1.895, 15.506], [-7.173, 3.851, 15.6], [-4.805, 3.958, 16.234], [-8.778, 2.074, 16.36], [-0.97, 5.806, 16.329], [-7.919, 5.547, 17.488], [-3.973, 1.885, 17.439], [-0.083, 3.669, 17.456], [-9.525, 3.825, 18.314], [-5.59, 5.717, 18.335], [-1.682, 1.962, 18.276], [-10.679, 1.031, 18.346], [-6.73, 2.93, 18.405], [-2.873, 4.735, 18.325], [-7.839, 5.537, 20.382], [-3.897, 1.81, 20.382], [-0.033, 3.66, 20.351], [-8.99, 2.715, 20.463], [-5.068, 4.563, 20.504], [-1.161, 0.858, 20.466], [-10.598, 0.996, 21.286], [-6.666, 2.834, 21.325], [-2.744, 4.672, 21.295], [-9.714, 4.424, 22.315], [-5.783, 0.742, 22.362], [-1.878, 2.586, 22.387], [-11.317, 2.719, 23.163], [-7.364, 4.532, 23.152], [-3.464, 0.846, 23.204], [-0.707, 5.458, 23.288], [-8.551, 1.738, 23.287], [-4.578, 3.597, 23.334]]}}], "notes_on_the_results": {"notes": ["in all of its cells the two crystals have mixed, so the interface isn't abrupt: the barrier there is that of the mixed layer found, and not of the contact's own crystal and face, and the interface energy includes the heat of that reaction, as far as this thin cell and short search let it go", "the search could add or remove atoms at the chemical potentials given, as if from a reservoir, and the interface energy includes what that gained; had the two crystals been their only source, with pure elements left over, the same cells would give −0.18 J/m², or less if those elements reacted in turn"]}, "run_times": ["structure search with the learned potential PET-MAD, 5 runs (133 to 171 atoms): 606 to 906 s each on 16 vCPUs (AMD EPYC, Intel Xeon).", "r²SCAN relaxation in our DFT code, 4 runs (133 to 171 atoms): 107 to 501 s each on 16 vCPUs (AMD EPYC, Intel Xeon).", "r²SCAN single point in our DFT code (171 atoms): 594 s on 60 vCPUs (Intel Xeon).", "r²SCAN single point in our DFT code, 3 runs (133 to 171 atoms): 137 to 189 s each on 16 vCPUs (AMD EPYC, Intel Xeon)."]}